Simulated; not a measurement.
{"formula": "Sc4IrAu3", "space_group": "P4/mmm", "property": "plasma frequency and Fermi velocity", "method": {"name": "r²SCAN", "program": "The DFT code and BoltzTraP2 26.3.1", "known_error": "In our tests on 28 metals, its plasma frequencies missed the measured ones by 13% in the median and were mostly too high, most of all in the magnets Fe and FeSn, at 1.7 and 2.6 times the measured."}, "notes": ["BoltzTraP2 interpolated the bands from 360 irreducible k-points. The sums over the Fermi surface are at 300 K, without spin–orbit coupling. The plasma frequency is Drude's, unscreened. All electrons are taken to have one mean free path λ, which isn't calculated. Correlations that make electrons heavier are left out."], "structure": {"cell": {"a": 3.302, "c": 13.684}, "sites": [["Sc", "2g", 0, 0, 0.1151], ["Sc", "2g", 0, 0, 0.3717], ["Ir", "1c", 0.5, 0.5, 0], ["Au", "1d", 0.5, 0.5, 0.5], ["Au", "2h", 0.5, 0.5, 0.2453]], "relaxed_in": "r²SCAN", "starting_structure": "a calculated one from the Alexandria database"}, "values": {"plasma_frequency_eV": 5.56, "rms_fermi_velocity_1e5_m_per_s": 5.83, "resistivity_times_mean_free_path_1e-16_ohm_m2": 9.86, "lowest_plasma_frequency_eV": 5.47, "highest_plasma_frequency_eV": 5.61, "resistivity_times_mean_free_path_along_best_axis_1e-16_ohm_m2": 9.43, "resistivity_times_mean_free_path_along_worst_axis_1e-16_ohm_m2": 10.8}, "ground_state": {"method": "r²SCAN", "program": "dft", "energy_above_hull_meV_per_atom": 17, "magnetic_order": "none"}, "notes_on_the_results": {"notes": ["The plasma frequency is 5.61 eV in the ab plane and 5.47 along c, with a root mean square of 5.56. On their own k-mesh, these sums have 0.65 states per eV and atom at the Fermi level.", "The resistivity times λ is 9.43 × 10⁻¹⁶ Ω m² in the ab plane and 10.8 along c, with a harmonic mean of 9.86."]}, "run_times": {"this_property": ["r²SCAN single point with band energies, 2 runs (8 atoms, 288 k-points): 11 s (bands at 63 k-points) and 24 s (bands at 144 k-points) on 4 vCPUs (AMD EPYC).", "r²SCAN single point with band energies, 3 runs (8 atoms, 288 k-points): from 11 s (bands at 360 k-points) to 17 s (bands at 320 k-points) on 16 vCPUs (AMD EPYC), summing to 43 s.", "BoltzTraP2, band interpolation and Boltzmann transport, 3 runs (8 atoms, 8 bands): from 11 s (360 irreducible k-points) to 13 s (63 irreducible k-points) on 4 vCPUs (Intel Xeon), summing to 36 s.", "Together these used 16 vCPU-minutes."]}}